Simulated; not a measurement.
{"formula": "ScTi2SnC", "space_group": "P4/mmm", "property": "plasma frequency and Fermi velocity", "method": {"name": "r²SCAN", "program": "The DFT code and BoltzTraP2 26.3.1", "known_error": "In our tests on 28 metals, its plasma frequencies missed the measured ones by 13% in the median and were mostly too high, most of all in the magnets Fe and FeSn, at 1.7 and 2.6 times the measured."}, "notes": ["BoltzTraP2 interpolated the bands from 806 irreducible k-points. The sums over the Fermi surface are at 300 K, without spin–orbit coupling, averaged over magnetic domains. The plasma frequency is Drude's, unscreened. All electrons are taken to have one mean free path λ, which isn't calculated. Correlations that make electrons heavier are left out.", "These are the figures of the magnetic order that is given, and can change much with that order."], "caution": "The crystal's structure or ground state is in some doubt; see the notes after the results.", "structure": {"cell": {"a": 4.248, "c": 4.518}, "sites": [["Sc", "1a", 0, 0, 0], ["Ti", "2e", 0, 0.5, 0.5], ["Sn", "1c", 0.5, 0.5, 0], ["C", "1b", 0, 0, 0.5]], "relaxed_in": "r²SCAN", "starting_structure": "a calculated one from the Alexandria database"}, "values": {"plasma_frequency_eV": 2.46, "rms_fermi_velocity_1e5_m_per_s": 2.5, "resistivity_times_mean_free_path_1e-16_ohm_m2": 22.8, "lowest_plasma_frequency_eV": 2.2, "highest_plasma_frequency_eV": 2.59, "resistivity_times_mean_free_path_along_best_axis_1e-16_ohm_m2": 19.9, "resistivity_times_mean_free_path_along_worst_axis_1e-16_ohm_m2": 31.9, "spin_polarisation_of_current_percent": -13}, "ground_state": {"method": "r²SCAN", "program": "dft", "energy_above_hull_meV_per_atom": 84, "magnetic_order": "ferrimagnetic"}, "notes_on_the_results": {"notes": ["The plasma frequency is 2.59 eV in the ab plane and 2.20 along c, with a root mean square of 2.46.", "The resistivity times λ is 19.9 × 10⁻¹⁶ Ω m² in the ab plane and 31.9 along c, with a harmonic mean of 22.8.", "The mean plasma frequency is 1.62 eV for the majority spin and 1.85 eV for the minority spin, which add in squares. In these sums the two spins have 0.37 and 0.24 states per eV and atom, with root-mean-square velocities of 2.12 and 3.00 × 10⁵ m/s. With one relaxation time, the current's spin polarisation is 13%, in favour of the minority spin.", "The remaining notes are on the crystal's structure and ground state.", "DFT often gives a metal weak moments that the real one lacks, so this one's may not be real.", "In its magnetic order, a distortion strains the crystal by up to 0.3%, which is averaged out in the structure that is given."]}, "run_times": {"this_property": ["r²SCAN single point with band energies, 8 runs (20 atoms, 256 k-points, spin-polarised): from 29 s (bands at 48 k-points) to 2.7 min (bands at 403 k-points) on 16 vCPUs, summing to 14 min.", "BoltzTraP2, band interpolation and Boltzmann transport, 4 runs (20 atoms, 24 bands): from 6 s (48 irreducible k-points) to 9 s (806 irreducible k-points) on 4 vCPUs, summing to 30 s.", "Together these used 3.8 vCPU-hours."]}}